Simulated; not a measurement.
{"formula": "Sc4ZrAu5", "space_group": "Pmmm", "property": "magnetic moments under pressure", "method": {"name": "r²SCAN, from cells of slightly less and more volume with the shape and atoms relaxed, at 0 K", "program": "dft", "known_error": "In our tests of r²SCAN on three strongly magnetic metals, the net moment's fall with pressure was within 12% of the measured one in two of them, but three times too small in YFe₂, and in 29 crystals whose d ln m/d ln V was 1 or more, another meta-GGA found no magnetic order in half, and typically differed by a factor of two in the rest."}, "notes": ["The values leave out spin–orbit coupling.", "The remaining notes are on the crystal's structure and ground state.", "r²SCAN can give a metal moments that are too large, or that the real one lacks, and can choose the wrong order."], "caution": "Some of these results are doubtful; see the notes after them.", "structure": {"cell": {"a": 3.373, "b": 6.769, "c": 17.057}, "sites": [["Sc", "4u", 0, 0.2403, 0.2018], ["Sc", "4u", 0, 0.2536, 0.4007], ["Zr", "2m", 0, 0.2726, 0], ["Au", "1d", 0.5, 0, 0.5], ["Au", "1h", 0.5, 0.5, 0.5], ["Au", "2s", 0.5, 0, 0.0924], ["Au", "2s", 0.5, 0, 0.3084], ["Au", "2t", 0.5, 0.5, 0.1165], ["Au", "2t", 0.5, 0.5, 0.2959]], "relaxed_in": "r²SCAN", "starting_structure": "a calculated one from the Alexandria database"}, "values": {"log_moment_slope_with_log_volume": 0.44, "hydrostatic_bulk_modulus_GPa": 120}, "ground_state": {"method": "r²SCAN", "program": "dft", "energy_above_hull_meV_per_atom": 18, "magnetic_order": "ferromagnetic", "kind_of_order_is_decided_in_this_method": false}, "notes_on_the_results": {"notes": ["With 2% less and more volume (steps of 0.02 in ln V), and the shape and atoms relaxed, in the same magnetic order, the pressure changes by +2.50 and −2.28 GPa, which is a bulk modulus of 120 GPa. Each 1% of volume changes a by 0.37%, b by 0.32% and c by 0.32%.", "The integral of the spin density's size, which is 0.10 μB per atom, changes by −0.88% when squeezed and by +0.86% when stretched, so d ln m/d ln V is 0.44. The net moment changes by −0.006 and +0.005 μB per formula unit.", "Its elastic constants didn't settle whether the structure is mechanically stable, and these results are for it with its symmetry kept.", "The remaining notes are on the crystal's structure and ground state.", "The crystal's relaxation began in space group P4/mmm with 10 atoms in the primitive cell, and didn't keep that symmetry.", "The magnetic order is undecided, since the lowest states are too close to rank with confidence."]}, "run_times": {"this_property": ["r²SCAN relaxation in a fixed cell, 6 runs (40 atoms, 132 k-points, spin-polarised): from 3.2 min (1 step) to 6.0 min (3 steps) on 16 vCPUs (AMD EPYC), summing to 28 min."]}}